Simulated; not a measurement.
{"formula": "Ge3AsP2", "space_group": "C2/m", "property": "effective masses", "method": {"name": "r²SCAN+rVV10 without spin–orbit coupling or phonons, as the bare bands' conductivity masses, averaged over each edge's carriers at 300 K", "program": "The DFT code and BoltzTraP2 26.3.1", "known_error": "In our tests against HSE06 with spin–orbit coupling, r²SCAN's mean masses were 8% off for the electrons of 12 semiconductors and 13% off for the holes of nine, which were mostly too light."}, "notes": ["A carrier's mass is the harmonic mean over directions.", "The distance to the next band is the least at one k-point, among the states within 0.1 eV of the edge.", "Coordinates of k are in the reciprocal axes of the conventional cell."], "caution": "The crystal's structure or ground state is in some doubt; see the notes after the results.", "structure": {"cell": {"a": 15.775, "b": 3.68, "c": 9.45, "beta": 103.79}, "sites": [["Ge", "4i", 0.069, 0, 0.0923], ["Ge", "4i", 0.2524, 0, 0.7077], ["Ge", "4i", 0.3708, 0, 0.5801], ["As", "4i", 0.3407, 0, 0.958], ["P", "4i", 0.0393, 0, 0.3271], ["P", "4i", 0.3435, 0, 0.3259]], "relaxed_in": "r²SCAN+rVV10", "starting_structure": "a calculated one from the Open Quantum Materials Database"}, "values": {"electron_mass_mₑ": 0.43, "electron_masses_by_direction_mₑ": {"at 17° from the normal to the ab plane": 0.3, "along b": 0.39, "at 17° from a": 0.94}, "electron_mass_within_layers_mₑ": 0.35, "electron_density_of_states_mass_mₑ": 1.0, "effective_density_of_conduction_states_at_300_K_per_cm3": 2.6e+19, "conduction_bottom_at": "near k = (1, 0.47, −0.5)", "distance_to_the_next_conduction_band_eV": 0.19, "hole_mass_mₑ": 0.42, "hole_masses_by_direction_mₑ": {"at 6° from a": 0.18, "along b": 0.74, "at 6° from the normal to the ab plane": 4.6}, "hole_mass_within_layers_mₑ": 0.79, "hole_density_of_states_mass_mₑ": 1.1, "effective_density_of_valence_states_at_300_K_per_cm3": 3e+19, "valence_top_at": "zone-boundary point k = (1, 0, −0.5)", "distance_to_the_next_valence_band_eV": 0.33}, "ground_state": {"method": "r²SCAN+rVV10", "program": "dft", "energy_above_hull_meV_per_atom": 4, "magnetic_order": "none"}, "notes_on_the_results": {"notes": ["The remaining notes are on the crystal's structure and ground state.", "At its size, the gap in r²SCAN+rVV10 is typically 20 to 40% too narrow, by our tests, and can be under half the real one."]}, "run_times": {"this_property": ["r²SCAN+rVV10 single point with band energies, 5 runs (12 atoms, 108 k-points): from 11 s (bands at 69 k-points) to 19 s (bands at 320 k-points) on 16 vCPUs (AMD EPYC), summing to 82 s.", "r²SCAN+rVV10 single point with band energies (12 atoms, 108 k-points, bands at 1 k-point): 13 s on 4 vCPUs (AMD EPYC).", "BoltzTraP2, band interpolation and Boltzmann transport (12 atoms, 6 bands, 572 irreducible k-points): 5 s on 4 vCPUs (AMD EPYC).", "Together these used 23 vCPU-minutes."]}}